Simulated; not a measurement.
{"what": "the Cl 2p, Si 2p and O 1s XPS lines at a defect", "defect": "a dangling bond on Si, backed by two O and one Si", "passivant": "Cl", "place": "1.4 Å into the amorphous SiO₂ from interface 1, strained Si₀.₇₅Ge₀.₂₅(110) under SiO₂", "stack": "SiO₂ on strained Si₀.₇₅Ge₀.₂₅(110)", "series": ["XPS lines: one dangling bond's passivants (at H123, a dangling bond on Si, backed by two O and one Si) in a stack of SiO₂ on strained Si₀.₇₅Ge₀.₂₅(110), by the passivant", "XPS lines: Cl on the dangling bonds in a stack of SiO₂ on strained Si₀.₇₅Ge₀.₂₅(110)", "XPS lines: Cl, at the dangling bond that H123 leaves in a stack of SiO₂ on Si(110), and in stacks of the same bonding, by the channel's share of Ge"], "model": "The clean cell has 231 atoms and is 10.9 × 11.5 Å in the plane. It repeats 19 Å of Si₀.₇₅Ge₀.₂₅ and 12 Å of amorphous SiO₂, with no vacuum. In the plane the Si₀.₇₅Ge₀.₂₅ has r²SCAN's lattice constant of Si (a = 5.444 Å). The alloy has its share of Ge in each plane, at random, but its atoms that bond to the film's anions are all Si, and so are those that bear H. Its band edges are those of a 16-atom cell, which in r²SCAN lay within 0.06 eV (about 10% of the gap) of the mean of six random 64-atom ones. The film is one small, fully bonded network of about 2.3 g/cm³, which stands in for the glass. The channel's atoms with one, two and three bonds to O number 10, 1 and 0 at interface 1, and 10, 0 and 0 at interface 2. The cell has the bonds of a model of SiO₂ on Si(110). That is one of 48 networks that were annealed by switching bonds under a model of springs, with six H atoms on chosen sorts of site. The learned potential PET-MAD relaxed the lowest, and r²SCAN chose among eight for a low energy, a clean gap, a small field in the channel and a usual density. The cell was aged until 47 anneals and pushes with PET-MAD proposed nothing that r²SCAN put 0.01 eV lower. r²SCAN then relaxed its atoms and its period. A real interface has many local structures, and this is only one.", "method": "XPS binding energies by ΔSCF in VASP 6.6.1, with plane waves to 420 eV and PAW potentials, in the screened hybrid HSE06, the meta-GGA r²SCAN and the GGA PBEsol, each self-consistent. A binding energy is the total energy with one core electron taken from one atom, less the ground state's, with the atoms held. The valence electrons relax about the hole. The hole is spherical and has no spin, and the other core electrons are frozen, so there are no multiplets, spin–orbit splittings, satellites or widths. The structures were relaxed beforehand in our DFT code's HSE06. The runs have the one k-point (¼, ¼, ¼). The electron leaves the cell, and the hole's periodic images are removed by this study's own solution of Komsa and Pasquarello's model, with the layers' calculated optical permittivities. That leaves a lone hole at its nearest interface, with the thick layer on each side going on for ever, and with any layer of under 8.5 Å between them as it is. No layer has free carriers. The defect has the lowest form that a search found near its site, from starts that were built by rule or proposed by learned potentials. It's named as it was built, and its bonds show what it became. Only a few of the added and near atoms have a hole. Most near ones were picked for a bond to an added atom or for the largest change of their potential in our DFT code, so they aren't typical. Each charge has the spin that a search for lower electronic states found in our DFT code, and keeps it with the hole. Of the charges that stayed at the defect, those given are up to three that HSE06 has lowest as the Fermi level crosses the gap of Si₀.₇₅Ge₀.₂₅, with the one at its top, and the neutral one of a bare O vacancy. None under −4 was tried, and those over +4 only for some impurities and added protons. The defect's own images are removed by that model too, with static permittivities, and its cell is lined up with the clean stack at the far atoms. The PAW files are Cl_GW, Ge_d_GW, H, O and Si_GW. VASP's warning from BRMIX comes once, as a charged cell's run starts from neutral atoms' densities, and is harmless there. Where mixing didn't settle, a run went on by direct minimisation, and any error from FEXCP is that first try's.", "known_errors": "Against measurements, this study's HSE06 values (r²SCAN's at metals) were off on average by 0.32 eV (28.4%) in 55 shifts of atoms at interfaces or defects (with the right sign in 50 of the 51 of 0.3 eV or more), 0.33 eV (12.1%) in 16 shifts between layers (with the right sign in 16 of the 16 of 0.3 eV or more) and 0.42 eV (42% of a typical shift of 1 eV) in 38 lines counted from another element's or from a metal's Fermi level. Our marks are 25% with nine right signs in ten for each of the first two groups, and 0.5 eV for the third. By those, the first misses. Without GeO₂'s values, whose miss led us to change Ge's PAW file, the first group was 0.29 eV (26.6%) off, and the first misses. 49 more measured values have no calculated one. A measured peak's assignment to a bonding is itself often inferred, and some were measured on another shell, as Ga's and Ge's 3d. Of the shifts in the first two groups, Si's 36 were 0.20 eV (10.8%) off; O's 12 were 0.50 eV (32.1%) off. As a test of the frozen core, HSE06's shifts between gas molecules were set against all-electron ΔSCF in PySCF: Cl 2p was, on average over 2 shifts, 0.04 eV (4%) too large; Si 2p was, on average over 5 shifts, 0.26 eV (12%) too large; O 1s was, on average over 15 shifts, 0.02 eV (1%) off. In r²SCAN, a cell of twice the area moved six shifts in three clean stacks by up to 0.04 eV (4% of a shift of 1 eV), and a 4 × 4 mesh of k-points by up to 0.01. A shift between two layers includes this model's interface dipole. Its error can only be judged from the band offsets, which have the functional's own error too. Over this study's defects the size checks average 0.02, 0.03 and 0.07 eV at charges 0, ±1 and ±2 (about 9, 3 and 6% of the initial-state changes), though far-reaching forms have none. At ±3 and ±4, where few have one, the correction for the defect's images averages 0.4 eV (25%). No higher charge has one, so those are the least sure. ", "conventions": "A shift is positive where the binding energy is higher, and counts from a layer's mean line in the clean stack: Si 2p from that of the Si₀.₇₅Ge₀.₂₅ and O 1s from that of the amorphous SiO₂. A mean line is that of the layer's regular inner atoms, with their mean initial state and the mean screening of up to three of them. A shift's initial-state part is that of the core's Kohn–Sham level in the ground state, and its final-state part is the rest, which comes from how the hole is screened. Each binding energy is calculated as a difference from the same line in a gas, and put on an absolute scale by the measured Cl 2p₃/₂ at 207.22 eV in HCl (as given in Jolly, Lawrence Berkeley Laboratory report LBL-2565, 1974, on an old scale that is probably about 0.2 eV low), Si 2p at 107.3 eV in SiH₄ (as given in Ozaki, arXiv:1607.05544, 2016) and O 1s at 539.9 eV in H₂O (as given in Huang, J. Chem. Theory Comput., 20, 7990, 2024). A shift uses no measured value. The valence edge of Si₀.₇₅Ge₀.₂₅ is its bulk's, at the layer's middle in the clean stack, in each functional's own bands, and a crystal's includes spin–orbit coupling. Its distance from this cell's last filled level is our DFT code's, with r²SCAN's for PBEsol. A measurement from the Fermi level is higher by that level's height over the edge. An IAO charge is an atom's charge in our DFT code's intrinsic atomic orbitals, in HSE06, without the hole. Atoms keep their numbers in the clean stack. A depth counts from the plane that divides two layers, which an interface's own atoms can lie on either side of. Both interfaces are strained Si₀.₇₅Ge₀.₂₅(110) under SiO₂. Added atoms follow the last. A change is an atom's binding energy with the defect, less its own in the clean stack. Places in Å count from the defect's centre, with z across the layers.", "mean_lines_of_the_clean_stack": [{"line": "Si 2p", "layer": "Si₀.₇₅Ge₀.₂₅", "inner_atoms": 54, "of_which_a_hole_counts_in_the_mean": 1, "shift_eV": "the zero", "Si 2p binding energy from the valence edge of Si₀.₇₅Ge₀.₂₅, eV": {"HSE06": 99.41, "r²SCAN": 99.53, "PBEsol": 99.83}, "standard_deviation_of_their_initial_state_shifts_in_PBEsol_eV": 0.06, "slope_of_the_layer's_initial_state_shifts_along_z_in_PBEsol_eV_per_nm": 0.01, "part of the line that is screening by the other layers, in the continuum model, eV": 0.02}, {"line": "Si 2p", "layer": "amorphous SiO₂", "inner_atoms": 17, "of_which_a_hole_counts_in_the_mean": 3, "shift_eV": {"HSE06": 3.91, "r²SCAN": 4.02, "PBEsol": 3.64}, "Si 2p binding energy from the valence edge of Si₀.₇₅Ge₀.₂₅, eV": {"HSE06": 103.31, "r²SCAN": 103.55, "PBEsol": 103.47}, "standard_deviation_of_their_initial_state_shifts_in_PBEsol_eV": 0.13, "slope_of_the_layer's_initial_state_shifts_along_z_in_PBEsol_eV_per_nm": 0.03, "part of the line that is screening by the other layers, in the continuum model, eV": -0.26}, {"line": "O 1s", "layer": "amorphous SiO₂", "inner_atoms": 34, "of_which_a_hole_counts_in_the_mean": 3, "shift_eV": "the zero", "O 1s binding energy from the valence edge of Si₀.₇₅Ge₀.₂₅, eV": {"HSE06": 532.33, "r²SCAN": 532.63, "PBEsol": 532.78}, "standard_deviation_of_their_initial_state_shifts_in_PBEsol_eV": 0.12, "slope_of_the_layer's_initial_state_shifts_along_z_in_PBEsol_eV_per_nm": 0.03, "part of the line that is screening by the other layers, in the continuum model, eV": -0.22}], "the_same_atoms_in_the_clean_stack": [{"atom": "Si122", "place": "1.4 Å into the amorphous SiO₂ from interface 1", "bonds_angstrom": {"H123": 1.474, "O228": 1.619, "O189": 1.628, "Si113": 2.335}, "iao_charge": 1.2, "Si 2p shift, eV": {"HSE06": 1.9, "r²SCAN": 1.97, "PBEsol": 1.72}, "parts_of_PBEsol's_shift_eV": {"initial_state": 0.51, "final_state": 1.21}}, {"atom": "O189", "place": "1.9 Å into the amorphous SiO₂ from interface 1", "bonds_angstrom": {"Si157": 1.613, "Si122": 1.628}, "bond_angles_degrees": [142], "iao_charge": -0.91, "O 1s shift, eV": {"HSE06": -0.63, "r²SCAN": -0.63, "PBEsol": -0.62}, "parts_of_PBEsol's_shift_eV": {"initial_state": 0.0, "final_state": -0.62}}], "with_the_defect": [{"charge": "0", "net_spin_moment_mu_B": 0, "Fermi levels at which our DFT code's HSE06 has it lowest of the charges that stayed at the defect, in eV over the valence edge of Si₀.₇₅Ge₀.₂₅ where that layer comes nearest, in a gap of 0.9 eV": [0.0, 0.9], "place": "1.8 Å into the amorphous SiO₂ from interface 1", "new_bonds_angstrom": {"Si122–Cl232": 2.03}, "atoms_with_a_hole": [{"atom": "Cl232", "which": "added", "place": "2.4 Å into the amorphous SiO₂ from interface 1", "bonds_angstrom": {"Si122": 2.033}, "iao_charge": -0.28, "Cl 2p₃/₂ binding energy from the valence edge of Si₀.₇₅Ge₀.₂₅, eV": {"HSE06": 199.0, "r²SCAN": 199.28, "PBEsol": 199.39}}, {"atom": "Si122", "which": "bonded to the added Cl", "place": "1.3 Å into the amorphous SiO₂ from interface 1", "bonds_angstrom": {"O228": 1.605, "O189": 1.616, "Cl232": 2.033, "Si113": 2.318}, "iao_charge": 1.3, "Si 2p shift, eV": {"HSE06": 2.54, "r²SCAN": 2.59, "PBEsol": 2.29}, "parts_of_PBEsol's_shift_eV": {"initial_state": 1.12, "final_state": 1.17}, "change_eV": {"HSE06": 0.64, "r²SCAN": 0.62, "PBEsol": 0.57}, "parts_of_PBEsol's_change_eV": {"initial_state": 0.61, "final_state": -0.04}}, {"atom": "O189", "which": "2.2 Å from the defect's centre", "place": "1.8 Å into the amorphous SiO₂ from interface 1", "bonds_angstrom": {"Si122": 1.616, "Si157": 1.619}, "bond_angles_degrees": [138], "iao_charge": -0.91, "O 1s shift, eV": {"HSE06": -0.43, "r²SCAN": -0.44, "PBEsol": -0.46}, "parts_of_PBEsol's_shift_eV": {"initial_state": 0.18, "final_state": -0.64}, "change_eV": {"HSE06": 0.2, "r²SCAN": 0.19, "PBEsol": 0.17}, "parts_of_PBEsol's_change_eV": {"initial_state": 0.17, "final_state": 0.0}}], "near_atoms_angstrom": {"Si122": [0.79, -0.3, -0.56], "Cl232": [-0.79, 0.3, 0.56], "O228": [1.88, 0.84, -0.25], "O189": [1.27, -1.75, -0.03], "Si113": [-0.01, -0.28, -2.73], "Si154": [2.19, 2.42, -0.45], "O193": [-2.25, 1.93, -1.54], "O202": [-1.55, -2.16, 2.12], "Si118": [-1.26, 1.73, -2.83], "O197": [1.12, 3.22, -1.36], "O163": [-2.34, 0.55, 2.85], "Si157": [2.17, -2.98, -0.56], "Si130": [-2.63, -1.03, 2.59], "Si117": [-1.12, -2.34, -2.9], "H129": [0.54, 0.93, 3.82], "O175": [-3.73, -1.04, 1.38], "Si155": [-3.29, 2.62, -0.53], "O207": [-4.03, 1.45, 0.3], "O226": [3.39, -2.35, -1.4]}, "PBEsol's initial-state changes of the near atoms' lines, with no hole, eV": {"Si122 2p": 0.61, "O228 1s": 0.08, "O189 1s": 0.17, "Si113 2p": 0.14, "Si154 2p": 0.03, "O193 1s": -0.07, "O202 1s": -0.12, "Si118 2p": 0.01, "O197 1s": 0.07, "O163 1s": -0.14, "Si157 2p": 0.07, "Si130 2p": -0.02, "Si117 2p": 0.06, "O175 1s": -0.01, "Si155 2p": -0.01, "O207 1s": 0.0, "O226 1s": 0.05}}], "agreement_of_the_functionals_on_the_changes": {"margin": 0.1, "all methods": {"on_each_atom's_sign": {"agree": 2, "disagree": 0}, "on_each_pair's_order": {"agree": 1, "disagree": 0}}, "r²SCAN against HSE06": {"on_each_atom's_sign": {"agree": 2, "disagree": 0}, "on_each_pair's_order": {"agree": 1, "disagree": 0}, "mean_difference": -0.015, "mean_absolute_difference_as_percent_of_the_mean_size": 3.6, "mean_absolute_difference_in_changes_between_atoms_as_percent_of_their_mean_size": 2.3}, "PBEsol against HSE06": {"on_each_atom's_sign": {"agree": 2, "disagree": 0}, "on_each_pair's_order": {"agree": 1, "disagree": 0}, "mean_difference": -0.05, "mean_absolute_difference_as_percent_of_the_mean_size": 11.9, "mean_absolute_difference_in_changes_between_atoms_as_percent_of_their_mean_size": 9.1}}, "median minutes for one hole on 32 CPUs, with each functional starting from the last one's orbitals": {"PBEsol": 4.0, "r²SCAN": 4.8, "HSE06": 23.6}, "run_times": ["single points of the ground state in VASP, in PBEsol, then r²SCAN, then HSE06, 2 runs (231 atoms): 1,805 to 2,427 s each on 32 vCPUs (AMD EPYC).", "single points with a core hole in VASP, in PBEsol, then r²SCAN, then HSE06, 12 runs (231 atoms): 1,481 to 2,757 s each on 32 vCPUs (AMD EPYC, Intel Xeon)."]}